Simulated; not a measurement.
{"material": "perovskite PbZrO₃, stress-free", "wanted": "its permittivity, soft modes and gap, as a capacitor's dielectric", "series": ["perovskite AZrO₃, stress-free: A changes", "perovskite PbMO₃, stress-free: M changes"], "method": "Plane-wave PAW DFT in VASP 6.6.1 (a patched build, r10 and r13), at 0 K and without spin, in a neutral periodic cell, Pb₄Zr₄O₁₂. It has a cutoff of 600 eV, mostly the GW potentials, a correction for Pulay stress, and 16 k-points, moved a quarter of a step off Γ. The learned potential PET-MAD searched for distortions from 34 shaken starts, and PBEsol relaxed its lowest 2 minima and went on from the lowest. Each functional relaxed the atoms and the lattice itself, and went on downhill wherever a vibration at Γ was unstable, alone or with a strain, whose stiffness was taken from the learned potential. So only distortions with this cell's period were tried. Force constants are by central differences: along all 57 directions in PBEsol, and along the soft and polar ones (15 in r²SCAN+rVV10 and 15 in the LDA) in the others, with PBEsol's between the rest. Optical permittivities and Born charges are by perturbation theory, which VASP doesn't have for meta-GGAs. So each permittivity that is labelled r²SCAN+rVV10 has that functional's structure and forces, but PBEsol's optical part and Born charges on that structure. For fields of 1 MV/cm, the atoms are relaxed at fixed strain under the field's forces on their zero-field Born charges, with the symmetry that the field leaves. Gaps are on a finer mesh through Γ. A hybrid's is for the r²SCAN+rVV10 structure, as PBEsol's gap there plus the hybrid's change from it on a coarse mesh. The dielectric-dependent hybrid is PBE0 with its share of exact exchange set to 1 over PBEsol's mean optical permittivity there.", "definitions": "Permittivities are relative and at fixed strain, for one domain with classical ions at 0 K, and have no part from moving walls, hopping defects or carriers. a, b and c are the conventional axes of the ideal perovskite structure, as this cell deforms them. Where it shears them, values along a, b and c are along the three perpendicular directions that lie nearest to them. A mean is a third of the trace. A numerical range is for every force constant being 0.1 eV/Å² stiffer or softer, and a permittivity is given as over a value where a direction that carries a dipole is too flat to resolve. The permittivity between two fields is the change in electric displacement over the change in field, each applied to the relaxed cell. An axis's soft mode is the lowest transverse vibration that gives at least a tenth of the ions' permittivity along it, or else the one that gives most. Where several give about a tenth, a slight change in the forces can change which that is. A negative frequency is an imaginary one. A polar distortion is one that allows a polarisation which the ions on their ideal sites wouldn't, and may be only a dopant's off-centring. Shifts are from the nearest ideal sites, less the anions' mean shift. Their polarisation has no part from the electrons, and includes that of the atoms that move around a dopant or vacancy, which isn't ferroelectricity. Space groups hold within 0.012 Å, and coordinations are Hoppe's effective ones. A cell's framework is the bonds of the cations on Zr's sites, up to 1.3 times each one's mean length. The cell counts as its phase while it keeps most of the ideal framework's bonds, gains few others, and keeps roughly its shape, so it may be tilted, distorted, or rebuilt around a dopant.", "known_errors": ["Against measurements, where the first method is judged by marks that were set beforehand. In these checks alone, a cell with any polar distortion counts as having a 1/ε of 0, since none of the measured crystals is ferroelectric.", "1/ε of zirconates, hafnates, scandates and like perovskites at room temperature, in r²SCAN+rVV10, PBEsol and the LDA: 22 values are off by a mean 10%, 13% and 11%, or with signs −2.5%, −8% and −2.3% (mark 20%). That passes.", "1/ε between undoped oxides or their axes, in r²SCAN+rVV10, PBEsol and the LDA: 20 changes are off by 23%, 24% and 26% of their mean size (mark 50%); the sign is right in 20, 20 and 20 of 20 (mark 80%). That passes. Scored again afterwards, with each polar cell's own permittivity: 20 changes are off by 24%, 26% and 26% of their mean size; the sign is right in 20, 19 and 20 of 20.", "The permittivity in a field has no check against measurements for such oxides.", "Undoped oxides' soft modes at room temperature, in r²SCAN+rVV10, PBEsol and the LDA: 11 values are off by a mean 17%, 27% and 15%, or with signs −14%, −27% and −9% (mark 15%). That misses.", "Undoped oxides' lattice constants at room temperature, in r²SCAN+rVV10, PBEsol and the LDA: 12 values are off by a mean 0.2%, 0.3% and 1.2%, or with signs −0.2%, −0.3% and −1.2% (mark 0.5%). That passes.", "Undoped oxides' optical permittivity, which for the first method is PBEsol's on its structure, in r²SCAN+rVV10, PBEsol and the LDA: 7 values are off by a mean 15%, 16% and 15%, or with signs 15%, 16% and 15% (mark 10%). That misses.", "Undoped oxides' gaps, mostly optical ones, in HSE06, the dielectric-dependent hybrid, r²SCAN+rVV10, PBEsol and the LDA: 18 values are off by a mean 8%, 6%, 29%, 42% and 40%, or with signs −2.6%, 3.0%, −29%, −42% and −40% (mark 10%); 11 changes are off by 38%, 20%, 38%, 48% and 43% of their mean size (mark 50%); the sign is right in 10, 11, 10, 9 and 10 of 11 (mark 80%). That passes.", "A ferroelectric cell's permittivity is that of one frozen domain. So a dopant or strain that makes it more polar can lower it here, and yet raise it at room temperature, by bringing the Curie point nearer. No such permittivity has a check against measurements.", "A finer k-mesh moved a soft mode's force constant by up to 0.1 eV/Å² in rutile, anatase and SrTiO₃, which is about 3% of a permittivity of 100, and 30% of one of 1,000. Equivalent axes can differ by as much. Four cases were repeated whole on finer meshes, which moved their gaps by under 1%.", "In the first 63 repeats in Quantum ESPRESSO, with other potentials, PBEsol's 1/ε differed by a median 3%. Soft crystals differed more: KTaO₃'s permittivity was about 330 here and 2,500 there, and BaO's 109 and 75.", "The learned potential slightly favours polar forms. Of the first 135 cells that were searched again from another seed, two ended lower, by 1 and 4 meV per formula unit. "], "doubts": ["Some of these results are doubtful; see the notes after them."], "static_permittivity_along_a_b_c": {"r²SCAN+rVV10": [74.9, 74.9, 74.9], "PBEsol": [71.0, 71.0, 71.0], "LDA": [67.3, 67.3, 67.3]}, "mean_static_permittivity": {"r²SCAN+rVV10": 74.9, "PBEsol": 71.0, "LDA": 67.3}, "principal_static_permittivities": {"r²SCAN+rVV10": [44.9, 89.9, 89.9], "PBEsol": [44.2, 84.3, 84.3], "LDA": [45.5, 78.2, 78.2]}, "optical_permittivity_along_a_b_c": {"PBEsol on the r²SCAN+rVV10 structure": [6.25, 6.25, 6.25], "PBEsol": [6.26, 6.26, 6.26], "LDA": [6.29, 6.29, 6.29]}, "along b (the most polarisable axis in PBEsol)": {"static_permittivity's_numerical_range": {"r²SCAN+rVV10": [69.6, 81.7], "PBEsol": [66.6, 76.2], "LDA": [63.5, 71.8]}, "permittivity_between_fields_of_±1_MV_per_cm": {"r²SCAN+rVV10": 86.7, "PBEsol": 75.0, "LDA": 69.0}, "polarisation_gained_in_each_field_uC_per_cm2": {"r²SCAN+rVV10": [5.63, 9.54], "PBEsol": [5.43, 7.67], "LDA": [5.19, 6.86]}, "energy_stored_in_each_field_J_per_cm3": {"r²SCAN+rVV10": [2.69, 5.47], "PBEsol": [2.63, 4.14], "LDA": [2.5, 3.61]}}, "soft_mode_along_a_b_c_per_cm": {"r²SCAN+rVV10": [56, 56, 56], "PBEsol": [57, 57, 57], "LDA": [62, 62, 62]}, "its_share_of_the_ions'_permittivity": {"r²SCAN+rVV10": [0.21, 0.21, 0.21], "PBEsol": [0.15, 0.15, 0.15], "LDA": [0.18, 0.18, 0.18]}, "the_cell's_lowest_and_highest_optical_vibration_per_cm": {"PBEsol": [41, 771]}, "gap_eV": {"r²SCAN+rVV10": 3.42, "PBEsol": 2.95, "LDA": 2.94, "HSE06": 4.09, "dielectric-dependent hybrid": 4.16}, "dielectric-dependent_hybrid's_share_of_exact_exchange": 0.16, "space_group": {"r²SCAN+rVV10": "R3c, with a polar distortion", "PBEsol": "R3c, with a polar distortion", "LDA": "R3c, with a polar distortion"}, "a_b_c_A": {"r²SCAN+rVV10": [4.152, 4.152, 4.153], "PBEsol": [4.144, 4.144, 4.143], "LDA": [4.108, 4.108, 4.107]}, "angles_deg": {"r²SCAN+rVV10": [89.8, 90.2, 90.2], "PBEsol": [89.7, 90.3, 90.3], "LDA": [89.9, 90.1, 90.2]}, "volume_per_formula_unit_A3": {"r²SCAN+rVV10": 71.61, "PBEsol": 71.15, "LDA": 69.3}, "mean_polar_shift_of_Zr_along_a_b_c_A": {"r²SCAN+rVV10": [-0.127, 0.127, 0.127], "PBEsol": [-0.123, 0.123, 0.123], "LDA": [-0.121, 0.121, 0.121]}, "polarisation_of_the_ions'_shifts_by_formal_charges_uC_per_cm2": {"r²SCAN+rVV10": 42.4, "PBEsol": 41.8, "LDA": 41.4}, "mean_angle_at_the_anions_that_join_octahedra_deg": {"r²SCAN+rVV10": 160.5, "PBEsol": 159.9, "LDA": 158.8}, "what_explains_them_in_r²SCAN+rVV10": {"by_element": {"Pb": {"mean_bond_A": 2.61, "shortest_bond_A": 2.506, "coordination": 6.4, "largest_shift_A": 0.51, "mean_PBEsol_born_charge_along_a_b_c_e": [3.48, 3.48, 3.48]}, "Zr": {"mean_bond_A": 2.095, "shortest_bond_A": 2.044, "coordination": 5.8, "largest_shift_A": 0.22, "mean_PBEsol_born_charge_along_a_b_c_e": [5.8, 5.8, 5.8]}, "O": {"largest_shift_A": 0.29, "mean_PBEsol_born_charge_along_a_b_c_e": [-3.09, -3.09, -3.09]}}, "framework's_bonds": {"ideal": 24, "lost": 0, "new": 0}, "valence_edge": {"over_the_mean_potential_at_the_oxygen_cores_eV": 122.34, "elements'_shares": {"O": 0.7, "Pb": 0.29}}, "conduction_edge": {"over_the_mean_potential_at_the_oxygen_cores_eV": 125.76, "elements'_shares": {"Pb": 0.64, "O": 0.29, "Zr": 0.07}}}, "r²SCAN+rVV10_structure": {"cell_A": [[4.144, 4.144, 0.0], [4.161, -4.161, -0.017], [0.017, -0.017, -8.306]], "fractional_positions": {"Pb": "0.0000 0.9498 0.4748; 0.0000 0.9498 0.9748; 0.5000 0.4498 0.4748; 0.5000 0.4498 0.9748", "Zr": "0.0000 0.4898 0.7448; 0.0000 0.4898 0.2448; 0.5000 0.9898 0.7448; 0.5000 0.9898 0.2448", "O": "0.9526 0.5279 0.5024; 0.0474 0.5279 0.0024; 0.2853 0.2900 0.7403; 0.5474 0.0279 0.5024; 0.2378 0.2425 0.2877; 0.4526 0.0279 0.0024; 0.2147 0.7900 0.7403; 0.2622 0.7425 0.2877; 0.7622 0.2425 0.7877; 0.7378 0.7425 0.7877; 0.7147 0.2900 0.2403; 0.7853 0.7900 0.2403"}}, "notes_on_the_results": {"doubts": ["In r²SCAN+rVV10, PBEsol and the LDA the cell is polar, so its permittivity may be a frozen ferroelectric's, and far from that at room temperature."]}, "run_times": ["a search with the learned potential PET-MAD, 4 runs (10 to 20 atoms): 42 to 114 s each on 16 vCPUs (AMD EPYC).", "PBEsol relaxation in VASP, 12 runs (10 to 20 atoms): 53 to 536 s each on 16 vCPUs (AMD EPYC, Intel Xeon).", "PBEsol forces on displaced atoms in VASP, 2 runs (20 atoms): 807 to 1,445 s each on 16 vCPUs (AMD EPYC, Intel Xeon).", "r²SCAN+rVV10 relaxation in VASP, 5 runs (10 to 20 atoms): 337 to 641 s each on 16 vCPUs (AMD EPYC).", "PBEsol permittivity and Born charges by perturbation theory in VASP, 2 runs (20 atoms): 1,195 to 1,447 s each on 16 vCPUs (AMD EPYC).", "r²SCAN+rVV10 forces on displaced atoms in VASP, 3 runs (20 atoms): 750 to 948 s each on 16 vCPUs (AMD EPYC).", "LDA relaxation in VASP, 5 runs (10 to 20 atoms): 105 to 342 s each on 16 vCPUs (AMD EPYC, Intel Xeon).", "LDA forces on displaced atoms in VASP (20 atoms): 964 s on 16 vCPUs (AMD EPYC).", "r²SCAN+rVV10 relaxation under constant forces in VASP, 2 runs (20 atoms): 1,205 to 1,395 s each on 16 vCPUs (AMD EPYC).", "r²SCAN+rVV10 levels on a fine mesh in VASP (20 atoms): 509 s on 16 vCPUs (AMD EPYC).", "PBEsol relaxation under constant forces in VASP, 2 runs (20 atoms): 326 to 379 s each on 16 vCPUs (AMD EPYC).", "PBEsol levels on a fine mesh in VASP, 5 runs (10 to 20 atoms): 94 to 192 s each on 16 vCPUs (AMD EPYC, Intel Xeon).", "LDA permittivity and Born charges by perturbation theory in VASP (20 atoms): 1,460 s on 16 vCPUs (AMD EPYC).", "LDA relaxation under constant forces in VASP, 2 runs (20 atoms): 201 to 337 s each on 16 vCPUs (AMD EPYC).", "LDA levels on a fine mesh in VASP (20 atoms): 188 s on 16 vCPUs (AMD EPYC).", "HSE06 single point in VASP, 4 runs (10 to 20 atoms): 238 to 1,463 s each on 32 vCPUs (AMD EPYC, Intel Xeon).", "dielectric-dependent hybrid single point in VASP (20 atoms): 444 s on 32 vCPUs (AMD EPYC)."]}